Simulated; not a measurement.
{"formula": "LaMg2AuIn", "space_group": "I4mm", "property": "optical response and colour of a metal", "method": {"name": "r²SCAN", "program": "dft", "known_error": "In our tests on 21 metals, its reflectance near 633 nm missed the measured one by 4 percentage points in the median, but by 19 to 28 in copper, TiN and AuAl₂, and in an earlier test by 38 in VN."}, "notes": ["The spectrum is that of independent particles, without local fields or spin–orbit coupling. The free electrons' damping isn't calculated, but taken as 0.1 eV. The transitions between bands are smeared by 0.1 eV, and their lifetimes, which would smooth peaks and dips, are left out.", "A reflectance is a flat surface's at normal incidence, and the colour is that of its mirror reflection in daylight. They and ε are means over polarisations. The film is free-standing and has that mean ε, and the sunlight is AM1.5G. The sphere is far smaller than the wavelength, and a value for a range is a mean over photon energy.", "r²SCAN puts the filled d bands of Au too high, so any transitions from them begin too low, in a true metal by some tenths of an eV. r²SCAN misplaces the f levels of La, so the transitions from or to them are unreliable.", "The lowest plasmon is taken as the first energy at which ε₁ rises through zero with an ε₂ under 2, or under 5 if that zero is sharp. The strongest peak of energy loss can lie far higher. Over 8 eV ε₁ often grazes zero, so the plasmon can be many eV wide, and another zero could have counted. Its energy hasn't been tested against measurement."], "structure": {"cell": {"a": 4.47, "c": 12.472}, "sites": [["La", "2a", 0, 0, 0], ["Mg", "4b", 0, 0.5, 0.2393], ["Au", "2a", 0, 0, 0.612], ["In", "2a", 0, 0, 0.3919]], "relaxed_in": "r²SCAN", "starting_structure": "a calculated one from the Open Quantum Materials Database"}, "values": {"unscreened_plasma_energy_of_free_electrons_eV": 4.66, "least_unscreened_plasma_energy_over_polarisations_eV": 4.16, "polarisation_of_plasmon_and_onset": "across c", "lowest_plasmon_eV": 11.14, "interband_onset_eV": null, "reflectance_percent": {"450 nm": 53, "550 nm": 61, "633 nm": 62, "650 nm": 63}, "permittivity_at_633_nm": {"ε1": -8.3, "ε2": 15}, "interband_ε2": {"0.5 eV": 70, "0.75 eV": 44, "1 eV": 26, "1.25 eV": 24, "1.5 eV": 20, "2 eV": 15, "3 eV": 7.5, "5 eV": 5.7}, "plasmonic_quality_−ε1/ε2_at_633_nm": 0.55, "colour_CIELAB": {"L*": 82, "a*": 0, "b*": 6, "C*": 6}, "sunlight_absorbed_by_an_opaque_piece_percent": 35, "daylight_through_a_10_nm_film_percent": 32, "width_of_hyperbolic_range_eV": 0.0, "absorption_of_a_small_sphere_in_water_um2_per_um3": {"400 to 700 nm": 25, "700 to 1350 nm": 5.7}, "mean_interband_ε2_from_800_to_2500_nm": 34}, "ground_state": {"method": "r²SCAN", "program": "dft", "energy_above_hull_meV_per_atom": 49, "magnetic_order": "none"}, "notes_on_the_results": {"notes": ["The free electrons' plasma energy is 4.66 eV (4.9 across c and 4.2 along c). The plasmon is given for light polarised across c, where the crystal conducts best. That polarisation's ε₁ first rises through zero at 4.09 eV, but with an ε₂ of 6.3 that is too damped to count as a plasmon. The lowest zero that is sharp, or has little loss, is the plasmon at 11.14 eV.", "For light polarised across c, the ε₂ of the transitions between bands is already over 1 at 0.3 eV, the lowest energy that is looked at, so no onset is given. A clear window, in which it stays under 1 just above the plasmon, is looked for only where the plasmon lies under 5 eV.", "At 633 nm, depending on the polarisation, it reflects 61% across c and 64% along c, a contrast of 3 points.", "The absorption of a small sphere of it in water has no strong, clear peak between 0.5 and 5 eV, but rises to 94 μm² per μm³ by 5 eV. The sphere's plasmon needs ε₁ near −3.5 and a small ε₂.", "From 4.09 eV to 4.52 eV, ε₁ is negative for one polarisation and positive for another. But to count as hyperbolic it has to be larger in size than ε₂ in both, and no such range is 0.05 eV wide. Within that stretch it comes nearest at 4.36 eV, where ε is 0.53 + 7.3i across c and −4.9 + 6.5i along c."]}, "run_times": {"this_property": ["r²SCAN single point with independent-particle optics (5 atoms, 512 k-points, 81 bands, k·p interpolation between the k-points): 66 s on 4 vCPUs (AMD EPYC)."]}}